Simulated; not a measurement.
{"material": "Na(110) on N-ended TaN(10−12) (tungsten carbide structure)", "family": "metal films on conducting carbides and nitrides", "design": {"metal": "Na(110)", "substrate": "theta-TaN(10-12):N"}, "interface": "Na(110) on N-ended TaN(10−12) (tungsten carbide structure)", "metal_structure": "bcc", "model": "A clean film on a clean face, at 0 K. It is strained to a common cell with at least six of its atoms to a layer, and never to a smaller one or a multiple of that, even where the two lattices match, so it usually meets the face at many different sites. The work of adhesion is the work to part them, or twice the metal's surface energy if that is less. The contact angle follows from it by the Young–Dupré equation.", "method": "r²SCAN+rVV10 with PAW at 450 eV, in the DFT code. The learned potential PET-MAD searched for the face's reconstruction and the film's placing, and DFT relaxed the lowest that it found, with the ceramic's lower half held and the film's outer layers rigid. There is no dipole correction. Each material's crystal and surface energy, and an insulator's band edges, were calculated once beforehand, and aren't among this design's timed runs.", "check_against_measurements": {"summary": "The work of adhesion was compared with published wetting, mostly read at second hand (Samsonov 1980, Xiao 1996, Nicholas 1998, Frage 2002, and others). Nearly all is of liquid drops, whose works were divided by 0.78, the median ratio of the liquids' measured tensions to the calculated surface energies. Only six pairs on these crystals were scored, too few for a verdict. Changes between Ag, Cu, Co and Ni on TiN were 0.89 J/m² off, against 1.68 for predicting none. The one change of substrate was 2.7 J/m² off, against a single doubtful angle for Co on ZrN, so the least change is supported only for a change of metal. On TiN and TiC, Ag, Cu, Co and Sn came out 0.5 to 1.2 J/m² too high. Pairs that reacted in the laboratory or were disputed were left out, though some are allowed here, such as Co on TiC. The angle was not scored, and the height is unchecked. Those six are all on the rock salt structure. Two that were found later, Cu on Mo₂C and Ag on Ti₂SnC, were missed by 0.1 and 0.2 J/m². The second was calculated to wet fully, so its value is just twice silver's surface energy. The other structures are unchecked, as are films of Sb, Bi and compounds.", "properties": {"work of adhesion": {"bar": "missed, with an error in a change of 1.30 J/m² where at most 0.45 was allowed, on 4 independent changes where 8 were needed", "least_change_taken_as_resolved": "1.5 J/m²"}}}, "warnings": ["This face's ending names its highest atoms, or an ionic crystal's highest cation, which needn't make up its whole outer plane."], "caution": "Some of these results are doubtful; see the notes after them.", "work_of_adhesion_J_per_m2": 0.53, "work_to_part_J_per_m2": 1.55, "work_to_part_before_sides_relax_J_per_m2": 2.08, "work_to_part_by_PET_MAD_J_per_m2": 1.35, "given_back_as_sides_relax_J_per_m2": {"film": 0.37, "ceramic": 0.16}, "contact_angle_degrees": 0, "metal_surface_energy_J_per_m2": 0.26, "ceramic_surface_energy_mean_of_both_faces_J_per_m2": 3.75, "first_layer_above_highest_ceramic_atom_angstrom": 1.24, "first_layer_to_nearest_ceramic_atom": {"Na–N": {"least_angstrom": 2.4, "mean_angstrom": 2.42, "film_atoms": 8, "film_atoms_near_the_least": 8, "near_means_within_angstrom": 0.35}, "Na–Ta": {"least_angstrom": 3.22, "mean_angstrom": 3.29, "film_atoms": 8, "film_atoms_near_the_least": 8, "near_means_within_angstrom": 0.35}}, "in_the_top_angstrom_of_a_cell_of_the_bare_face": "1 N and 1 Ta", "area_angstrom2": 102.6, "film_principal_strains": [0.0397, -0.0156], "angle_as_laid_between_film_shortest_in_plane_bond_and_face_shortest_repeat_degrees": 36.8, "k_mesh": [4, 2, 1], "crystals": ["TaN is indexed in P-6m2, with a = 2.930 Å, c = 2.880 Å, as DFT relaxed it. It started from the Crystallography Open Database's entry 1538016, which PET-MAD relaxed first."], "structure_relaxed_by_PET_MAD": {"cell_angstrom": [[2.629, -5.237, 0.0], [15.643, 7.855, 0.0], [0.0, 0.0, 29.56]], "elements": ["N", "N", "N", "N", "N", "N", "Ta", "Ta", "Ta", "Ta", "Ta", "Ta", "N", "N", "N", "N", "N", "N", "Ta", "Ta", "Ta", "Ta", "Ta", "Ta", "N", "N", "N", "N", "N", "N", "Ta", "Ta", "Ta", "Ta", "Ta", "Ta", "N", "N", "N", "N", "N", "N", "Ta", "Ta", "Ta", "Ta", "Ta", "Ta", "N", "N", "N", "N", "N", "N", "Ta", "Ta", "Ta", "Ta", "Ta", "Ta", "N", "N", "N", "N", "N", "N", "Ta", "Ta", "Ta", "Ta", "Ta", "Ta", "N", "N", "N", "N", "N", "N", "Ta", "Ta", "Ta", "Ta", "Ta", "Ta", "Na", "Na", "Na", "Na", "Na", "Na", "Na", "Na", "Na", "Na", "Na", "Na", "Na", "Na", "Na", "Na", "Na", "Na", "Na", "Na", "Na", "Na", "Na", "Na", "Na", "Na", "Na", "Na", "Na", "Na", "Na", "Na"], "positions_angstrom": [[10.7, 3.739, 13.687], [15.898, 6.348, 13.692], [5.511, 1.134, 13.681], [12.064, 1.147, 13.663], [17.212, 3.73, 13.694], [6.796, -1.501, 13.685], [14.294, 7.181, 12.893], [3.847, 1.941, 12.9], [9.07, 4.558, 12.898], [15.61, 4.565, 12.893], [5.166, -0.683, 12.901], [10.382, 1.942, 12.897], [13.741, 3.625, 12.398], [3.298, -1.625, 12.397], [8.514, 0.999, 12.391], [12.427, 6.237, 12.399], [1.98, 0.999, 12.398], [7.201, 3.616, 12.39], [11.801, 4.289, 11.727], [1.368, -0.948, 11.726], [6.583, 1.669, 11.73], [13.117, 1.673, 11.732], [2.682, -3.568, 11.726], [7.896, -0.949, 11.728], [15.032, 5.909, 11.183], [4.592, 0.668, 11.193], [9.81, 3.288, 11.193], [16.345, 3.29, 11.183], [5.908, -1.95, 11.192], [11.123, 0.669, 11.192], [13.083, 6.57, 10.386], [2.651, 1.333, 10.388], [7.866, 3.951, 10.388], [14.398, 3.953, 10.386], [3.966, -1.285, 10.388], [9.18, 1.332, 10.388], [12.454, 2.977, 10.005], [2.027, -2.26, 10.005], [7.238, 0.356, 10.004], [11.14, 5.594, 10.006], [0.712, 0.358, 10.004], [5.923, 2.976, 10.004], [15.732, 6.26, 9.161], [5.303, 1.024, 9.161], [10.518, 3.642, 9.161], [17.047, 3.642, 9.161], [6.618, -1.595, 9.161], [11.832, 1.024, 9.161], [13.791, 5.286, 8.696], [3.362, 0.049, 8.696], [8.577, 2.667, 8.696], [15.106, 2.667, 8.696], [4.677, -2.569, 8.696], [9.891, 0.049, 8.696], [11.842, 5.946, 7.897], [1.413, 0.71, 7.897], [6.628, 3.328, 7.897], [13.157, 3.328, 7.897], [2.728, -1.909, 7.897], [7.942, 0.71, 7.897], [16.427, 4.969, 7.48], [5.998, -0.267, 7.48], [11.213, 2.351, 7.48], [15.113, 7.588, 7.48], [4.684, 2.351, 7.48], [9.898, 4.969, 7.48], [14.467, 5.625, 6.587], [4.038, 0.388, 6.587], [9.253, 3.007, 6.587], [15.782, 3.007, 6.587], [5.353, -2.23, 6.587], [10.567, 0.388, 6.587], [12.499, 4.637, 6.297], [2.07, -0.6, 6.297], [7.284, 2.019, 6.297], [13.813, 2.019, 6.297], [3.384, -3.218, 6.297], [8.599, -0.6, 6.297], [10.536, 5.289, 5.5], [0.107, 0.052, 5.5], [5.322, 2.67, 5.5], [11.851, 2.67, 5.5], [1.422, -2.566, 5.5], [6.636, 0.052, 5.5], [7.682, 0.57, 14.604], [8.997, -2.024, 14.597], [11.157, 0.732, 15.866], [14.209, 0.56, 14.591], [12.879, 3.221, 14.579], [19.357, 3.176, 14.623], [18.053, 5.784, 14.622], [7.119, -4.569, 15.859], [5.385, -2.127, 17.903], [8.886, -3.609, 18.446], [9.165, -0.195, 18.283], [12.592, -1.8, 17.918], [13.494, 1.957, 18.251], [16.706, 0.29, 17.745], [17.272, 3.859, 18.108], [20.439, 2.17, 18.276], [7.431, -1.013, 21.084], [10.701, -2.65, 21.084], [11.342, 0.951, 21.084], [14.612, -0.686, 21.084], [15.253, 2.914, 21.084], [18.523, 1.278, 21.084], [19.164, 4.878, 21.084], [6.79, -4.613, 21.084], [5.476, -1.995, 24.06], [8.746, -3.631, 24.06], [9.387, -0.031, 24.06], [12.657, -1.668, 24.06], [13.298, 1.932, 24.06], [16.568, 0.296, 24.06], [17.208, 3.896, 24.06], [20.478, 2.26, 24.06]]}, "structure_relaxed_by_DFT": {"cell_angstrom": [[2.629, -5.237, 0.0], [15.643, 7.855, 0.0], [0.0, 0.0, 29.56]], "elements": ["N", "N", "N", "N", "N", "N", "Ta", "Ta", "Ta", "Ta", "Ta", "Ta", "N", "N", "N", "N", "N", "N", "Ta", "Ta", "Ta", "Ta", "Ta", "Ta", "N", "N", "N", "N", "N", "N", "Ta", "Ta", "Ta", "Ta", "Ta", "Ta", "N", "N", "N", "N", "N", "N", "Ta", "Ta", "Ta", "Ta", "Ta", "Ta", "N", "N", "N", "N", "N", "N", "Ta", "Ta", "Ta", "Ta", "Ta", "Ta", "N", "N", "N", "N", "N", "N", "Ta", "Ta", "Ta", "Ta", "Ta", "Ta", "N", "N", "N", "N", "N", "N", "Ta", "Ta", "Ta", "Ta", "Ta", "Ta", "Na", "Na", "Na", "Na", "Na", "Na", "Na", "Na", "Na", "Na", "Na", "Na", "Na", "Na", "Na", "Na", "Na", "Na", "Na", "Na", "Na", "Na", "Na", "Na", "Na", "Na", "Na", "Na", "Na", "Na", "Na", "Na"], "positions_angstrom": [[10.689, 3.729, 13.688], [15.91, 6.35, 13.68], [5.467, 1.108, 13.721], [12.033, 1.127, 13.694], [17.213, 3.726, 13.693], [6.794, -1.505, 13.679], [14.328, 7.194, 12.884], [3.885, 1.955, 12.879], [9.106, 4.575, 12.883], [15.642, 4.578, 12.883], [5.202, -0.668, 12.881], [10.421, 1.954, 12.881], [13.744, 3.625, 12.402], [3.311, -1.619, 12.399], [8.523, 1.006, 12.396], [12.43, 6.241, 12.403], [1.993, 1.005, 12.399], [7.212, 3.618, 12.396], [11.82, 4.297, 11.704], [1.394, -0.939, 11.705], [6.607, 1.679, 11.704], [13.137, 1.679, 11.707], [2.708, -3.557, 11.704], [7.918, -0.941, 11.706], [15.037, 5.912, 11.184], [4.607, 0.675, 11.195], [9.819, 3.292, 11.19], [16.352, 3.293, 11.186], [5.918, -1.945, 11.187], [11.137, 0.675, 11.193], [13.094, 6.575, 10.386], [2.664, 1.338, 10.383], [7.878, 3.956, 10.385], [14.409, 3.957, 10.386], [3.978, -1.28, 10.384], [9.192, 1.338, 10.384], [12.467, 2.982, 10.005], [2.038, -2.255, 10.004], [7.251, 0.363, 10.005], [11.153, 5.6, 10.005], [0.723, 0.363, 10.004], [5.937, 2.981, 10.005], [15.732, 6.26, 9.161], [5.303, 1.024, 9.161], [10.518, 3.642, 9.161], [17.047, 3.642, 9.161], [6.618, -1.595, 9.161], [11.832, 1.024, 9.161], [13.791, 5.286, 8.696], [3.362, 0.049, 8.696], [8.577, 2.667, 8.696], [15.106, 2.667, 8.696], [4.677, -2.569, 8.696], [9.891, 0.049, 8.696], [11.842, 5.946, 7.897], [1.413, 0.71, 7.897], [6.628, 3.328, 7.897], [13.157, 3.328, 7.897], [2.728, -1.909, 7.897], [7.942, 0.71, 7.897], [16.427, 4.969, 7.48], [5.998, -0.267, 7.48], [11.213, 2.351, 7.48], [15.113, 7.588, 7.48], [4.684, 2.351, 7.48], [9.898, 4.969, 7.48], [14.467, 5.625, 6.587], [4.038, 0.388, 6.587], [9.253, 3.007, 6.587], [15.782, 3.007, 6.587], [5.353, -2.23, 6.587], [10.567, 0.388, 6.587], [12.499, 4.637, 6.297], [2.07, -0.6, 6.297], [7.284, 2.019, 6.297], [13.813, 2.019, 6.297], [3.384, -3.218, 6.297], [8.599, -0.6, 6.297], [10.536, 5.289, 5.5], [0.107, 0.052, 5.5], [5.322, 2.67, 5.5], [11.851, 2.67, 5.5], [1.422, -2.566, 5.5], [6.636, 0.052, 5.5], [7.682, 0.564, 14.64], [8.993, -2.02, 14.639], [11.207, 0.76, 15.937], [14.233, 0.57, 14.622], [12.91, 3.232, 14.619], [19.349, 3.166, 14.667], [18.045, 5.779, 14.666], [7.125, -4.575, 15.921], [5.404, -2.13, 17.904], [8.937, -3.602, 18.417], [9.158, -0.214, 18.233], [12.677, -1.753, 17.993], [13.514, 1.956, 18.256], [16.61, 0.233, 17.617], [17.201, 3.807, 17.956], [20.413, 2.138, 18.231], [7.432, -1.022, 21.091], [10.702, -2.659, 21.091], [11.343, 0.941, 21.091], [14.613, -0.695, 21.091], [15.254, 2.905, 21.091], [18.524, 1.269, 21.091], [19.164, 4.869, 21.091], [6.791, -4.623, 21.091], [5.476, -2.004, 24.067], [8.746, -3.641, 24.067], [9.387, -0.041, 24.067], [12.657, -1.677, 24.067], [13.298, 1.923, 24.067], [16.568, 0.287, 24.067], [17.209, 3.887, 24.067], [20.479, 2.25, 24.067]]}, "work_of_adhesion_is_capped": "The calculated work to part is larger than the metal's own work of cohesion, so the work of adhesion is the latter. The work to part is the interface's, and a margin of under about 0.1 J/m² doesn't settle which would break first.", "notes_on_the_results": {"warnings": ["The first layer's atoms have moved sideways against one another by 1.2 Å in rms, so that layer has turned or rearranged under the rest of the film, and the results are for that structure. In PET-MAD this placing takes 1.35 J/m² to part, against a median of 1.35 for all 16."]}, "run_times": ["search of a film's placings with PET-MAD (116 atoms): 171 s on 16 vCPUs (AMD EPYC).", "r²SCAN+rVV10 relaxation of a slab, 6 runs (32 to 116 atoms): 23 to 425 s each on 16 vCPUs (AMD EPYC, Intel Xeon)."]}